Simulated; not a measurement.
{"material": "amorphous SiO₂/largely crystalline HfO₂ with an oxide layer of Ti", "family": "dipole layers between amorphous silica and largely crystalline hafnia", "design": {"dopant": "Ti", "codopant": null, "share": 50}, "added_cations_1e14_per_cm2": {"Ti": 7.26}, "method": "Learned potentials made this structure. NEP89 quenched the two films, and PET-MAD relaxed them, and then, with every mass set to 25 u, melted the middle of the stack at 5000 K, held it at 3200 K for 4.5 ps, cooled it to 1400 K in 9 ps and then to 100 K, and relaxed it. r²SCAN at 500 eV (PAW, Γ point, dipole correction) then relaxed it for up to 12 steps, towards 0.12 eV/Å. Atoms tagged 0 stayed where the potentials put them, and those tagged 2 moved as one body. The undoped stacks' and crystalline oxides' values were calculated beforehand in the DFT code, with the same PAW files. A threshold shift is the vacuum step of a blank, which is the same stack with a layer of HfO₂, less this stack's.", "check_against_measurements": "This method missed its check: for six elements, differences between mean shifts were 0.32 V off, where 0.25 was allowed and predicting no change gives 0.44. That supports a large change's direction, and not its size. The other quantities are unchecked. Measured with Ti alone, in other stacks: about +0.25 V for 1 nm of its oxide (Maeng et al., Applied Physics Letters 96, 082905, 2010).", "limits": "There is no silicon channel, gate metal or fixed charge, and the layer was put at the interface by hand. The potentials have no explicit long-range electrostatics. PET-MAD's energies favour large dipoles more than r²SCAN's do, so it probably exaggerates differences between layers. The slab's free faces can set its gap. The melt's height is fixed by an assumed volume for each oxide, which the added thickness mostly repeats.", "note": "This is one small glass. Its step scatters from glass to glass by 0.6 to 1.2 V, depending on the layer, so only the mean of many is a prediction. A state's shares are as the DFT code divides it among the atoms, and another division would give other shares.", "zero_of_the_shifts": "The blank only adds HfO₂ to HfO₂, which should shift nothing, yet its vacuum step lies 0.26 ± 0.05 V from that of the stack with no layer, for an unknown cause. So the zero of these shifts is unsure by about that much, and those from the blank were mostly more negative than the measured ones. This layer's mean shift is negative from the blank and positive from the stack with no layer, so the calculation doesn't show which way it moves a threshold.", "threshold_shift_of_all_cells_V": {"mean": -0.029, "standard_error": 0.062, "cells": 127, "mean_from_the_stack_with_no_layer": 0.234}, "r2SCAN": {"vacuum_step_hafnia_less_silica_eV": -2.352, "slab_gap_eV": 2.781, "highest_filled_state_shares": {"Si": 0.02, "O": 0.95, "Hf": 0.01, "Ti": 0.02}, "lowest_empty_state_shares": {"Si": 0.0, "O": 0.2, "Hf": 0.04, "Ti": 0.75}, "threshold_shift_V": 0.511, "largest_force_left_eV_per_angstrom": 0.092, "dopants": {"Ti": {"effective_coordination_number": 4.66, "oxygen_bond_angstrom": 1.903, "share_of_its_oxygens_on_Si": 0.28, "share_of_its_oxygens_on_Hf": 0.69}}, "Si_O_Si_bridges": 43, "oxygens_on_one_Si": 10, "O_O_bonds": 0}, "structure_from_the_learned_potentials": {"cell_angstrom": [10.5, 10.5, 29.0], "elements": "Si O O O O Si Si O O O Si O Si O O Si Si O Si Si O O O O O O O Si O O Si O O O O O O O Si O Si Si O O Si O Si O O O O Si O O O O Si O O O Si O O Si O O Si O O Si Si Si O O O O Hf O O Hf Hf O O O O O Hf O O O O O Hf O O O Hf O O O O O O Hf O O Hf Hf Hf O O O O O Hf O O Hf Hf Hf O O Hf O O Hf O O O O Hf Hf O O Hf O Hf O Hf Hf O Hf Hf O O O O Ti Ti O O O Ti O O Ti O O O O Ti O O Ti Ti Ti O O", "tags": "111110100100100011010101010011010011110010011010100100100001111001011011112111211211121112121122212211112122121221111112222221212122112222122222111111111111111111111111", "positions_angstrom": [[6.641, 4.859, 11.68], [3.811, 0.341, 16.404], [1.309, 8.569, 11.862], [10.011, 1.763, 13.518], [10.497, 2.398, 15.906], [1.683, 9.349, 5.942], [9.366, 6.509, 9.639], [3.358, 4.165, 8.538], [4.925, 0.256, 5.7], [7.461, 6.216, 11.772], [9.61, 0.079, 6.127], [5.833, 0.377, 8.167], [2.428, 2.077, 11.271], [0.012, 7.313, 8.819], [5.95, 8.423, 5.37], [5.747, 9.278, 8.436], [7.64, 2.509, 10.06], [2.045, 0.639, 11.914], [7.364, 8.308, 6.214], [6.194, 1.173, 12.512], [2.105, 6.207, 7.786], [6.959, 4.186, 13.126], [8.967, 1.576, 5.948], [0.991, 2.847, 11.019], [4.511, 8.769, 7.491], [5.762, 9.016, 10.006], [7.072, 8.589, 7.798], [4.584, 9.181, 5.897], [8.947, 2.216, 10.983], [4.798, 7.748, 12.006], [1.116, 0.447, 8.247], [7.291, 8.682, 12.284], [8.209, 4.13, 6.639], [3.106, 8.949, 5.219], [9.616, 7.303, 13.112], [3.344, 2.984, 12.23], [6.445, 1.707, 10.942], [7.751, 0.919, 12.995], [8.014, 2.541, 6.871], [8.266, 6.064, 8.539], [8.385, 7.5, 12.076], [0.682, 6.831, 7.414], [0.907, 7.991, 6.336], [9.005, 7.733, 10.605], [5.816, 8.919, 11.629], [1.533, 2.036, 8.232], [9.187, 1.215, 12.23], [8.243, 2.182, 8.442], [1.632, 5.154, 10.236], [2.145, 10.183, 7.254], [6.48, 2.259, 6.463], [1.0, 10.037, 11.296], [10.131, 0.107, 7.684], [10.202, 5.732, 6.758], [3.973, 2.905, 16.147], [7.892, 6.78, 6.045], [8.597, 5.654, 6.989], [3.987, 2.076, 7.272], [8.492, 9.428, 5.807], [9.734, 5.116, 10.444], [0.544, 4.415, 11.15], [3.72, 6.488, 9.865], [7.119, 4.028, 10.34], [5.31, 1.259, 6.904], [0.48, 10.253, 5.248], [3.342, 1.921, 9.928], [3.064, 2.584, 8.47], [1.188, 10.255, 9.698], [5.066, 5.163, 11.589], [2.675, 5.5, 9.105], [4.042, 6.423, 11.476], [7.561, 4.73, 14.572], [0.504, 0.037, 16.28], [7.244, 0.159, 20.114], [1.974, 9.273, 21.967], [10.35, 7.816, 19.44], [4.71, 4.771, 16.357], [5.878, 5.374, 18.034], [8.973, 9.273, 21.966], [9.286, 0.801, 15.252], [1.777, 6.668, 19.564], [3.725, 8.947, 23.78], [4.244, 4.743, 14.381], [3.847, 0.075, 20.013], [8.983, 10.365, 18.198], [1.97, 1.301, 21.766], [1.861, 1.66, 16.38], [3.671, 5.968, 19.968], [8.928, 5.334, 18.363], [5.473, 4.022, 21.966], [0.175, 5.36, 20.186], [8.974, 4.025, 21.969], [5.581, 6.583, 19.581], [1.218, 5.563, 18.022], [3.723, 1.254, 23.72], [0.222, 6.506, 23.73], [3.725, 10.386, 22.249], [7.511, 7.748, 19.636], [7.224, 6.505, 23.725], [1.975, 4.025, 21.964], [8.958, 2.931, 18.208], [5.203, 8.314, 18.595], [5.689, 0.294, 18.03], [5.594, 1.565, 16.288], [0.226, 3.695, 23.779], [2.226, 8.326, 18.413], [5.473, 7.801, 23.356], [0.223, 10.388, 22.25], [7.17, 9.326, 18.412], [7.222, 3.695, 23.781], [3.335, 6.228, 16.554], [0.223, 8.949, 23.779], [8.971, 1.301, 21.769], [7.693, 8.31, 16.818], [5.483, 1.665, 19.676], [5.968, 2.793, 17.909], [7.251, 2.743, 20.01], [9.005, 1.404, 19.663], [1.969, 1.753, 19.71], [8.973, 7.801, 23.356], [8.975, 6.552, 21.772], [3.725, 6.505, 23.728], [5.473, 2.55, 23.355], [5.471, 1.3, 21.769], [0.223, 1.255, 23.722], [3.769, 9.735, 18.168], [7.222, 8.946, 23.78], [0.172, 2.789, 20.024], [5.471, 6.548, 21.772], [7.457, 1.089, 15.924], [8.974, 2.55, 23.355], [1.973, 7.802, 23.359], [9.003, 4.007, 14.629], [3.756, 2.637, 19.748], [0.224, 5.14, 22.256], [5.474, 9.272, 21.964], [3.724, 5.139, 22.254], [7.224, 1.254, 23.726], [0.36, 9.436, 18.049], [7.224, 5.137, 22.254], [1.972, 6.552, 21.775], [1.974, 2.55, 23.352], [7.225, 10.388, 22.252], [3.723, 3.696, 23.779], [9.04, 9.389, 14.779], [0.914, 4.97, 15.463], [2.072, 2.563, 14.526], [1.118, 7.064, 12.923], [0.236, 3.613, 14.433], [7.205, 5.3, 20.158], [5.385, 1.884, 13.82], [0.529, 4.781, 12.734], [7.357, 4.02, 18.629], [7.821, 6.312, 14.882], [2.702, 6.305, 12.35], [3.802, 3.098, 13.961], [0.237, 0.181, 20.047], [9.958, 10.411, 11.692], [1.568, 7.415, 14.586], [5.346, 10.312, 12.301], [0.038, 4.06, 18.616], [6.557, 4.132, 15.712], [10.456, 7.774, 16.675], [1.551, 6.454, 16.204], [9.002, 6.596, 19.753], [8.867, 7.791, 15.538], [1.519, 2.911, 17.964], [1.99, 0.382, 18.2]]}, "structure_after_r2SCAN": {"cell_angstrom": [10.5, 10.5, 29.0], "elements": "Si O O O O Si Si O O O Si O Si O O Si Si O Si Si O O O O O O O Si O O Si O O O O O O O Si O Si Si O O Si O Si O O O O Si O O O O Si O O O Si O O Si O O Si O O Si Si Si O O O O Hf O O Hf Hf O O O O O Hf O O O O O Hf O O O Hf O O O O O O Hf O O Hf Hf Hf O O O O O Hf O O Hf Hf Hf O O Hf O O Hf O O O O Hf Hf O O Hf O Hf O Hf Hf O Hf Hf O O O O Ti Ti O O O Ti O O Ti O O O O Ti O O Ti Ti Ti O O", "tags": "111110100100100011010101010011010011110010011010100100100001111001011011112111211211121112121122212211112122121221111112222221212122112222122222111111111111111111111111", "positions_angstrom": [[6.666, 4.845, 11.597], [3.864, 0.364, 16.172], [1.326, 8.56, 11.817], [10.025, 1.81, 13.433], [10.582, 2.436, 15.802], [1.683, 9.349, 5.942], [9.377, 6.491, 9.628], [3.358, 4.165, 8.538], [4.925, 0.256, 5.7], [7.482, 6.202, 11.702], [9.61, 0.079, 6.127], [5.833, 0.377, 8.167], [2.449, 2.046, 11.213], [0.012, 7.313, 8.819], [5.95, 8.423, 5.37], [5.747, 9.278, 8.436], [7.65, 2.509, 10.009], [2.067, 0.631, 11.915], [7.364, 8.308, 6.214], [6.23, 1.151, 12.434], [2.105, 6.207, 7.786], [7.046, 4.125, 13.005], [8.967, 1.576, 5.948], [1.022, 2.804, 10.919], [4.511, 8.769, 7.491], [5.777, 8.985, 10.005], [7.072, 8.589, 7.798], [4.584, 9.181, 5.897], [8.958, 2.237, 10.94], [4.807, 7.73, 12.02], [1.116, 0.447, 8.247], [7.306, 8.644, 12.286], [8.209, 4.13, 6.639], [3.106, 8.949, 5.219], [9.621, 7.289, 13.168], [3.387, 2.997, 12.108], [6.46, 1.695, 10.882], [7.779, 0.895, 12.916], [8.014, 2.541, 6.871], [8.266, 6.064, 8.539], [8.405, 7.466, 12.087], [0.682, 6.831, 7.414], [0.907, 7.991, 6.336], [9.094, 7.696, 10.653], [5.836, 8.886, 11.62], [1.533, 2.036, 8.232], [9.205, 1.22, 12.163], [8.243, 2.182, 8.442], [1.629, 5.165, 10.233], [2.145, 10.183, 7.254], [6.48, 2.259, 6.463], [1.022, 10.042, 11.272], [10.131, 0.107, 7.684], [10.202, 5.732, 6.758], [3.995, 2.928, 15.982], [7.892, 6.78, 6.045], [8.597, 5.654, 6.989], [3.987, 2.076, 7.272], [8.492, 9.428, 5.807], [9.724, 5.053, 10.366], [0.53, 4.357, 11.059], [3.716, 6.498, 9.862], [7.109, 4.02, 10.255], [5.31, 1.259, 6.904], [0.48, 10.253, 5.248], [3.372, 1.853, 9.889], [3.064, 2.584, 8.47], [1.214, 10.242, 9.687], [5.09, 5.152, 11.55], [2.675, 5.5, 9.105], [4.063, 6.408, 11.46], [7.595, 4.73, 14.447], [0.611, 0.037, 16.075], [7.316, 0.161, 19.868], [2.053, 9.276, 21.723], [10.441, 7.806, 19.224], [4.759, 4.778, 16.201], [5.979, 5.395, 17.819], [9.051, 9.276, 21.722], [9.362, 0.825, 15.165], [1.857, 6.66, 19.32], [3.803, 8.95, 23.536], [4.318, 4.765, 14.24], [3.918, 0.068, 19.781], [9.056, 10.377, 17.943], [2.048, 1.303, 21.522], [1.958, 1.67, 16.18], [3.751, 5.963, 19.733], [9.006, 5.34, 18.131], [5.552, 4.024, 21.722], [0.266, 5.344, 19.949], [9.053, 4.028, 21.725], [5.657, 6.599, 19.342], [1.273, 5.57, 17.791], [3.802, 1.257, 23.476], [0.301, 6.509, 23.486], [3.804, 10.388, 22.005], [7.598, 7.756, 19.358], [7.302, 6.508, 23.481], [2.053, 4.027, 21.72], [9.029, 2.926, 17.994], [5.264, 8.32, 18.37], [5.734, 0.299, 17.792], [5.654, 1.588, 16.054], [0.305, 3.698, 23.535], [2.291, 8.312, 18.15], [5.552, 7.803, 23.112], [0.301, 10.39, 22.006], [7.216, 9.331, 18.138], [7.301, 3.698, 23.537], [3.417, 6.252, 16.404], [0.301, 8.951, 23.535], [9.05, 1.304, 21.525], [7.699, 8.331, 16.554], [5.559, 1.657, 19.44], [6.011, 2.81, 17.716], [7.328, 2.747, 19.792], [9.073, 1.398, 19.423], [2.061, 1.757, 19.485], [9.051, 7.804, 23.112], [9.053, 6.555, 21.528], [3.803, 6.507, 23.484], [5.551, 2.552, 23.111], [5.55, 1.303, 21.525], [0.302, 1.257, 23.478], [3.836, 9.741, 17.915], [7.3, 8.949, 23.536], [0.242, 2.779, 19.8], [5.55, 6.551, 21.528], [7.52, 1.094, 15.803], [9.052, 2.552, 23.111], [2.051, 7.805, 23.116], [9.064, 4.086, 14.599], [3.842, 2.64, 19.554], [0.302, 5.142, 22.013], [5.553, 9.274, 21.72], [3.803, 5.141, 22.01], [7.303, 1.256, 23.482], [0.43, 9.434, 17.822], [7.302, 5.14, 22.01], [2.051, 6.555, 21.531], [2.052, 2.552, 23.108], [7.303, 10.39, 22.008], [3.802, 3.698, 23.536], [9.11, 9.438, 14.63], [1.05, 5.077, 15.201], [2.098, 2.6, 14.353], [1.178, 7.096, 12.893], [0.276, 3.649, 14.306], [7.284, 5.31, 19.925], [5.429, 1.877, 13.741], [0.499, 4.7, 12.638], [7.425, 4.02, 18.41], [7.745, 6.322, 14.705], [2.72, 6.267, 12.343], [3.844, 3.123, 13.831], [0.304, 0.171, 19.812], [9.981, 10.409, 11.659], [1.691, 7.611, 14.489], [5.374, 10.294, 12.274], [0.119, 4.044, 18.391], [6.597, 4.076, 15.565], [10.462, 7.789, 16.478], [1.646, 6.519, 16.024], [9.075, 6.599, 19.512], [8.917, 7.802, 15.297], [1.636, 2.935, 17.777], [2.072, 0.387, 17.991]]}, "run_times": ["melt and quench of 2 cells with the learned potential PET-MAD, 64 runs (168 atoms): 2,288 to 5,323 s each on 4 vCPUs (AMD EPYC, Intel Xeon).", "r²SCAN relaxation, 128 runs (168 atoms): 71 to 881 s each on 16 vCPUs (AMD EPYC, Intel Xeon).", "HSE06 single point, 4 runs (168 atoms): 429 to 846 s each on 16 vCPUs (AMD EPYC, Intel Xeon)."]}